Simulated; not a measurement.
{"formula": "Ag2AuSn4", "space_group": "C2/m", "property": "Mössbauer parameters", "of": {"nucleus": "119Sn"}, "method": {"name": "r²SCAN", "program": "dft", "known_error": "In our tests its isomer shifts missed 27 measured ones by 0.12 mm/s on average, and its splittings were typically a quarter off, and too large for tin(II)."}, "notes": ["The parameters are for atoms at rest. Velocities are for the γ ray of 23.87 keV. The splitting has the sign of eQVzz, for the excited level's tabulated quadrupole moment Q of −132 mb (Stone, IAEA, INDC(NDS)-0833, 2021). A site's number counts its element's sites in the structure's order.", "The isomer shift is against CaSnO₃ or SnO₂, from the density at the nucleus by a straight line that is fitted to the measured shifts of 27 sites. How well it ranks similar crystals hasn't been tested.", "Spin–orbit coupling is left out, which can move the gradients at and beside Au and Sn. In our tests it moved some heavy elements' by next to nothing, and Bi's in Bi₂Se₃ by over half.", "The remaining notes are on the crystal's structure and ground state.", "r²SCAN puts grey tin, the reference for Sn, about 0.1 eV per atom too far below white tin, the metal (against the real difference in Mehl et al., arXiv:2010.07168). So a metal's formation energy can be about 0.1 eV too high for each Sn atom, as our fit to measured intermetallics also finds, with a wide scatter. That changes its energy above the hull only where elemental Sn is a competing phase."], "values": {"sites": {"Sn1": {"isomer_shift_mm_per_s": 2.51, "quadrupole_splitting_mm_per_s": 0.41, "Vzz_1e21_V_per_m2": -4.89, "asymmetry": 0.26, "Vzz_axis": "at 18° to its shortest bond (to Au)"}, "Sn2": {"isomer_shift_mm_per_s": 2.52, "quadrupole_splitting_mm_per_s": -0.59, "Vzz_1e21_V_per_m2": 7.12, "asymmetry": 0.11, "Vzz_axis": "towards a neighbouring Ag"}}, "mean_isomer_shift_mm_per_s": 2.51}, "structure": {"cell": {"a": 13.224, "b": 4.442, "c": 5.832, "beta": 106.69}, "sites": [["Ag", "4i", 0.2178, 0, 0.343], ["Au", "2a", 0, 0, 0], ["Sn", "4i", 0.1769, 0, 0.8273], ["Sn", "4i", 0.4422, 0, 0.6854]], "relaxed_in": "r²SCAN", "starting_structure": "a calculated one from the Alexandria database"}, "ground_state": {"method": "r²SCAN", "program": "dft", "energy_above_hull_meV_per_atom": 71, "magnetic_order": "none"}, "notes_on_the_results": {"notes": ["By Löwdin's projections, Sn1's valence shell holds 1.68 s and 2.66 p electrons, of which the p orbital along the axis of Vzz holds 0.98 electrons, and the two across it 0.84 each on average; Sn2's valence shell holds 1.67 s and 2.62 p electrons, of which the p orbital along the axis of Vzz holds 0.84 electrons, and the two across it 0.89 each on average. These counts move charge from anions to cations, so they compare only between sites with like neighbours, and to about 0.03 electron. In our tests an imbalance of under 0.2 electron followed the gradient poorly. In a few test crystals an s electron was worth about +3.6 mm/s of shift, and a p electron −0.4."]}, "run_times": {"this_property": ["r²SCAN single point with electric field gradients, 2 runs (7 atoms): 20 s (1,296 k-points) and 28 s (2,520 k-points) on 16 vCPUs (AMD EPYC).", "r²SCAN single point (7 atoms, 576 k-points): 14 s on 16 vCPUs (AMD EPYC).", "Together these used 17 vCPU-minutes."]}}